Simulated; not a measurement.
{"formula": "Y2Ru2Ga", "space_group": "Immm", "property": "optical response and colour of a metal", "method": {"name": "r²SCAN", "program": "dft", "known_error": "In our tests on 21 metals, its reflectance near 633 nm missed the measured one by 4 percentage points in the median, but by 19 to 28 in copper, TiN and AuAl₂, and in an earlier test by 38 in VN."}, "notes": ["The spectrum is that of independent particles, without local fields or spin–orbit coupling. The free electrons' damping isn't calculated, but taken as 0.1 eV. The transitions between bands are smeared by 0.1 eV, and their lifetimes, which would smooth peaks and dips, are left out.", "A reflectance is a flat surface's at normal incidence, and the colour is that of its mirror reflection in daylight. They and ε are means over polarisations. The film is free-standing and has that mean ε, and the sunlight is AM1.5G. The sphere is far smaller than the wavelength, and a value for a range is a mean over photon energy. The dip is the lowest clear local minimum from 390 to 750 nm, and its place is only rough.", "The lowest plasmon is taken as the first energy at which ε₁ rises through zero with an ε₂ under 2, or under 5 if that zero is sharp. The strongest peak of energy loss can lie far higher. Over 8 eV ε₁ often grazes zero, so the plasmon can be many eV wide, and another zero could have counted. Its energy hasn't been tested against measurement."], "structure": {"cell": {"a": 4.156, "b": 5.687, "c": 8.454}, "sites": [["Y", "4i", 0, 0, 0.2926], ["Ru", "4g", 0, 0.2783, 0], ["Ga", "2b", 0, 0.5, 0.5]], "relaxed_in": "r²SCAN", "starting_structure": "a calculated one from the Open Quantum Materials Database"}, "values": {"unscreened_plasma_energy_of_free_electrons_eV": 3.76, "least_unscreened_plasma_energy_over_polarisations_eV": 2.88, "polarisation_of_plasmon_and_onset": "along b", "lowest_plasmon_eV": 13.42, "interband_onset_eV": null, "reflectance_percent": {"450 nm": 52, "550 nm": 52, "633 nm": 49, "650 nm": 49}, "permittivity_at_633_nm": {"ε1": 2.5, "ε2": 16}, "dip_in_reflectance": {"wavelength_nm": 630, "reflectance_percent": 49}, "interband_ε2": {"0.5 eV": 45, "0.75 eV": 33, "1 eV": 40, "1.25 eV": 37, "1.5 eV": 23, "2 eV": 16, "3 eV": 17, "5 eV": 6.6}, "colour_CIELAB": {"L*": 77, "a*": -1, "b*": -1, "C*": 1}, "sunlight_absorbed_by_an_opaque_piece_percent": 42, "daylight_through_a_10_nm_film_percent": 25, "width_of_hyperbolic_range_eV": 0.0, "absorption_of_a_small_sphere_in_water_um2_per_um3": {"400 to 700 nm": 14, "700 to 1350 nm": 5.2}, "mean_interband_ε2_from_800_to_2500_nm": 35}, "ground_state": {"method": "r²SCAN", "program": "dft", "energy_above_hull_meV_per_atom": 8, "magnetic_order": "none"}, "notes_on_the_results": {"notes": ["The free electrons' plasma energy is 3.76 eV (4.0 along a, 4.3 along b and 2.9 along c). The plasmon is given for light polarised along b, where the crystal conducts best. That polarisation's ε₁ first rises through zero at 2.74 eV, but with an ε₂ of 14 that is too damped to count as a plasmon. The lowest zero that is sharp, or has little loss, is the plasmon at 13.42 eV.", "For light polarised along b, the ε₂ of the transitions between bands is already over 1 at 0.3 eV, the lowest energy that is looked at, so no onset is given. A clear window, in which it stays under 1 just above the plasmon, is looked for only where the plasmon lies under 5 eV.", "At 633 nm, by axis, ε is −1.8 + 18i along a, −1.6 + 16i along b and 11 + 12i along c. Depending on the polarisation, it reflects 54% along a, 52% along b and 41% along c, a contrast of 14 points by the unrounded values.", "The absorption of a small sphere of it in water has no strong, clear peak between 0.5 and 5 eV, but rises to 76 μm² per μm³ by 5 eV. The sphere's plasmon needs ε₁ near −3.5 and a small ε₂.", "From 0.55 eV to 3.20 eV, ε₁ is negative for one polarisation and positive for another. But to count as hyperbolic it has to be larger in size than ε₂ in both, and no such range is 0.05 eV wide. Within that stretch it comes nearest at 1.21 eV, where ε is −18 + 63i along a, −14 + 31i along b and 12 + 27i along c."]}, "run_times": {"this_property": ["r²SCAN single point with independent-particle optics (5 atoms, 576 k-points, 50 empty bands): 12 min on 4 vCPUs (AMD EPYC)."]}}